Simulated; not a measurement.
{"step": "CNH2* → CNH* + H*", "face": "TaSi₂(10-12)", "about": "Part of a network of reactions for the thermal atomic layer deposition of TaSi2 on itself. The slab was cut from the crystal at rev-vdW-DF2's lattice (a = 4.800, c = 6.586 Å), and is 7.6 Å thick, with its lowest 52% of atoms held and Si outermost. In rev-vdW-DF2 it had the lowest surface energy of 24 endings of 6 low-index faces that aren't polar, each in its smallest cell, at chemical potentials midway between those of the film's equilibria with its two neighbouring solids. In rev-vdW-DF2's tests of this slab with Cl, CO and an adatom, a finer k-mesh than the energies' moved an energy of adsorption by up to 0.009 eV (0.6%), a wider cell (where the site was the same) by 0.01 eV (0.7%), and more held layers by 0.06 eV (3.8%), where the percentages are of those energies' mean size.", "method": "Plane-wave PAW DFT in our DFT code. rev-vdW-DF2 made the structures and vibrations, from starts that learned potentials proposed, and r²SCAN+rVV10, optB88-vdW and RPBE are single points on those structures. optB88-vdW is close kin to rev-vdW-DF2, so their agreement shows little, and RPBE has no dispersion, so it binds large fragments too weakly. A star marks what is adsorbed. Each fragment is alone in its cell on a clean face, where a film that grows is crowded and rough. Energies are electronic, with no zero-point energy unless they say so. The slab is Ta27Si60, with its lowest 45 atoms held, in a cell of 1.53 nm² by 22.5 Å, with a dipole correction. Its k-mesh is 2×2 shifted for structures and 3×3 shifted for energies, which are extrapolated from a Gaussian smearing of 0.2 eV. Each energy had a search for lower electronic states. rev-vdW-DF2's also tested for a magnet, and the other methods have spin only where it found one. Wavenumbers are with the slab held still, so by the reduced mass the stretch of a bond to one of its atoms is too low, by up to about half where that atom is much the lighter. Reactants and products are each at their lowest found, and apart, from runs that aren't among those timed here. Atoms count as bonded within 1.22 times the sum of their covalent radii plus 0.1 Å, and hollows of different stacking aren't told apart.", "search": "The learned potential PET-MAD began 18 scans and 40 guesses with the bonds half made, and refined the lowest, which it also tried at 24 other places. Another learned potential climbed from 32 copies of the lowest tops. DFT tried 1 of the lowest paths, and a lower one may exist. Moves between sites and conformers are taken to be faster than the step. One calculator jumped between all these structures, which is the likely cause of any warning on its trajectory's energy.", "known_errors": ["Against 15 barriers of small molecules on Ru, Rh, Ir and NiAl, derived from measurements (three are those of functionals that match molecular beams, one of them RPBE), the mean absolute error was 0.41 eV (46% of the mean size) in rev-vdW-DF2, 0.50 (55%) in r²SCAN+rVV10, 0.35 (39%) in optB88-vdW and 0.16 (18%) in RPBE. On average rev-vdW-DF2 put the 7 from the gas 0.56 eV (77%) too low, the 5 splittings on the surface 0.29 eV (31%) too low and the 3 recombinations 0.28 eV (22%) too high. In rev-vdW-DF2, 29 differences between them of over 0.2 eV (0.87 on average) were 58% off, and 86% had the right sign. So rev-vdW-DF2 missed our pass mark (0.2 eV and 25%, with differences under 50% off and 85% right in sign). RPBE met it. Trends between faces are barely tested. No measured case had a halogen, a precursor or a large ligand, or was on Mo or a silicide.", "A random 162 steps were searched again on PET-MAD alone, about three times as hard and from another seed. In rev-vdW-DF2 its top was over 0.1 eV lower (about 14% of a typical barrier) in 24, and that much higher in 11. Only 10 of the lower ones were converged saddles that lead to the products, and those were at most 0.5 eV lower.", "As a test of the program alone, VASP made r²SCAN+rVV10 single points on the same structures for 1099 steps of smaller fragments without spin. Its barriers differed from our DFT code's by a mean 0.004 eV (0.6% of their mean size), and by at most 0.03."], "outcome": "The top is a saddle that was converged on DFT's forces, with a negative curvature along its mode. DFT relaxations from its two sides gave the structures before and after it. Those could stop at 0.05 eV/Å, so either may be a shelf and no true minimum.", "top_above_the_reactants_eV": {"rev-vdW-DF2": 1.01, "r²SCAN+rVV10": 1.07, "optB88-vdW": 1.01, "RPBE": 1.02, "range": "0.06 eV, 6% of their mean size (0.06 eV without RPBE)"}, "reaction_energy_eV": {"rev-vdW-DF2": -0.23, "r²SCAN+rVV10": -0.3, "optB88-vdW": -0.22, "RPBE": -0.15, "range": "0.15 eV, 67% of their mean size (0.08 eV without RPBE)", "signs": "agree"}, "rates": {"about": "By transition-state theory, at kT/h over the highest in free energy of the top and the two sides, with no tunnelling, diffusion or count of equivalent paths. Where two fragments meet, a constant is per site, and is to be multiplied by both coverages. The adsorbate's atoms vibrate harmonically on a rigid slab, with imaginary modes and those under 50 cm⁻¹ raised to that, which understates the entropy of what is loosely bound.", "°C": [200, 300, 400], "forward": {"rev-vdW-DF2_zero_point_change_to_the_top_eV": -0.24, "rev-vdW-DF2_prefactor_over_the_top_at_300_°C_per_s": "1.1e+13", "log10_rate_constant_per_s": {"rev-vdW-DF2": [4.8, 6.3, 7.4], "r²SCAN+rVV10": [4.1, 5.8, 6.9], "optB88-vdW": [4.7, 6.3, 7.4], "RPBE": [4.6, 6.2, 7.3], "range": [0.7, 0.5, 0.5], "range_without_RPBE": [0.7, 0.5, 0.5]}}, "backward": {"rev-vdW-DF2_zero_point_change_to_the_top_eV": -0.12, "rev-vdW-DF2_prefactor_over_the_top_at_300_°C_per_s": "2.9e+13", "log10_rate_constant_per_s": {"rev-vdW-DF2": [1.3, 3.5, 5.1], "r²SCAN+rVV10": [0.0, 2.5, 4.2], "optB88-vdW": [1.5, 3.6, 5.2], "RPBE": [2.1, 4.2, 5.7], "range": [2.1, 1.7, 1.5], "range_without_RPBE": [1.5, 1.1, 1.0]}}}, "in_rev-vdW-DF2": {"apart": {"CNH2*": "C to 1 Si and 2 Ta; N to 1 Ta", "CNH*": "C to 2 Si and 1 Ta; N to 1 Si and 1 Ta", "H*": "H to 1 Si and 1 Ta"}, "along_the_path": {"before": {"eV_against_the_top_on_the_structures_mesh": -1.01, "parting_N2–H4_Å": 1.02, "bonded": "C to 1 Si and 2 Ta; N to 1 Ta"}, "top": {"eV_against_the_top_on_the_structures_mesh": 0.0, "parting_N2–H4_Å": 1.48, "bonded": "C to 1 Si and 2 Ta; N to 1 Ta; H to 1 Si"}, "after": {"eV_against_the_top_on_the_structures_mesh": -0.89, "parting_N2–H4_Å": 2.87, "bonded": "C to 1 Si and 2 Ta; N to 1 Ta; H to 1 Si"}}, "at_the_top": {"bonds_to_the_slab_Å": {"C1–Si(s)": [1.9], "C1–Ta(s)": [2.15, 2.35], "N2–Ta(s)": [2.29], "H4–Si(s)": [1.76]}, "own_bonds_Å": {"C1–N2": 1.35, "N2–H3": 1.03}, "bader_charge_e": -1.49, "bader_charges_e": {"C1": -0.69, "N2": -1.15, "H3": 0.38, "H4": -0.03}, "work_function_eV": {"clean": 4.94, "with_it": 4.75}, "d_band_centre_of_the_bonded_atoms_when_clean_eV": 0.59, "largest_move_of_a_slab_atom_Å": 0.89, "wavenumbers_cm-1": "1375i 205 294 339 400 497 610 747 1001 1120 1279 3322", "structure_Å": "C1 0.00 0.00 0.09; N2 1.07 0.08 0.91; H3 1.24 -0.65 1.61; H4 1.97 1.23 0.65; Ta(s) -1.00 1.00 -1.53; Ta(s) 1.96 -0.12 -1.19; Si(s) -1.26 -1.41 -0.12; Si(s) 2.81 2.42 -0.33"}}, "doubts": ["Some of these results are doubtful; see the notes after them."], "notes_on_the_results": {"doubts": ["CNH2* moves an atom of the slab by 0.85 Å, so it doesn't simply lie on the face as that was cut.", "The top moves an atom of the slab by 0.89 Å, so it doesn't simply lie on the face as that was cut."]}, "run_times": ["a search for a fragment's poses with the learned potential PET-MAD (91 atoms): 338 s on 16 vCPUs (Intel Xeon).", "a search for a step's saddles with the learned potential PET-MAD (91 atoms): 804 s on 16 vCPUs (AMD EPYC).", "rev-vdW-DF2 search for a saddle and its ends in our DFT code, with the learned potential PET-MAD choosing the steps (91 atoms): 474 s on 16 vCPUs (AMD EPYC).", "rev-vdW-DF2 relaxation of a slab in our DFT code (87 atoms): 36 s on 16 vCPUs (AMD EPYC).", "rev-vdW-DF2 single point on a slab in our DFT code, with a search for lower electronic states, 3 runs (87 to 91 atoms): 24 to 581 s each on 16 vCPUs (AMD EPYC, Intel Xeon).", "r²SCAN+rVV10 single point on a slab in our DFT code, with a search for lower electronic states, 2 runs (87 to 91 atoms): 109 to 202 s each on 16 vCPUs (AMD EPYC).", "optB88-vdW single point on a slab in our DFT code, with a search for lower electronic states, 2 runs (87 to 91 atoms): 45 to 139 s each on 16 vCPUs (AMD EPYC, Intel Xeon).", "RPBE single point on a slab in our DFT code, with a search for lower electronic states, 2 runs (87 to 91 atoms): 39 to 50 s each on 16 vCPUs (AMD EPYC).", "searches for saddles and their ends with a learned potential, and not DFT (91 atoms): 6 s on one shared H100.", "rev-vdW-DF2 force constants of an adsorbate by finite differences in our DFT code (91 atoms): 387 s on 16 vCPUs (AMD EPYC)."]}